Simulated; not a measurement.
{"formula": "Fe5CoGe6", "space_group": "P2/m", "property": "surface energy and work function", "of": {"face": "(0 0 1)", "terminations": ["half a plane of FeGe, with Ge at 1.43 Å and 2 Fe at 2.16 Å beneath it as cut", "half a plane of FeGe, with Ge at 1.43 Å and FeCo at 2.11 Å beneath it as cut"]}, "method": {"name": "r²SCAN on a slab", "program": "dft", "known_error": "In our r²SCAN tests on four faces of Fe and Ni, work functions were 0.25 to 1.0 eV too low, and Fe's mean surface energy matched measurement; other magnets' are untested."}, "notes": ["The surface stress is rough: in our test on one face of a metal, it went from 0.8 to 1.9 N/m with the mesh and the thickness.", "The moments are sizes, for each element's outermost atoms, however deep those lie. Each is within a sphere whose radius is about 0.4 of its atom's shortest bond, so a change in that bond at the face changes the value by that alone.", "The cut leaves half of one plane on each side, and a face that ends in a whole plane can have very different values.", "The cut breaks 17.2 Fe–Ge (2.46 to 2.53 Å), 7.4 Fe–Fe (2.44 to 2.49 Å), 2.5 Co–Ge (2.39 Å) and 2.5 Fe–Co (2.54 Å) bonds per nm², for the two new faces together.", "The slab's two sides differ, so its energy and stress are their means, and any pair of numbers is in the order of the terminations.", "The slab is bare and stoichiometric. A learned potential (PET-OMat) chose its cut and starting positions, from which r²SCAN relaxed it, with its middle held. A reconstruction may have been missed, and no other thickness was tried.", "The remaining notes are on the crystal's structure and ground state.", "r²SCAN puts the magnetic metals Cr, Fe and Co too low in energy beside many of their compounds, so one that has been made can seem unstable, most of all where that element is among its competing phases.", "r²SCAN can give a metal moments that are too large, or that the real one lacks, and can choose the wrong order."], "caution": "Some of these results are doubtful; see the notes after them.", "structure": {"cell": {"a": 5.025, "b": 4.044, "c": 8.543, "beta": 90.81}, "sites": [["Fe", "1a", 0, 0, 0], ["Fe", "1c", 0, 0, 0.5], ["Fe", "1d", 0.5, 0, 0], ["Fe", "2m", 0.2358, 0, 0.7513], ["Co", "1g", 0.5, 0, 0.5], ["Ge", "2m", 0.2597, 0, 0.2565], ["Ge", "2n", 0.2494, 0.5, 0.9143], ["Ge", "2n", 0.2529, 0.5, 0.5795]], "relaxed_in": "r²SCAN", "starting_structure": "a calculated one, made by putting other elements into a structure from the Materials Project or the Crystallography Open Database and relaxing it with the learned potential PET-OMat", "slab": {"atoms": 48, "thickness_A": 17.1, "surface_cell": {"a": 5.03, "b": 8.09, "gamma": 90.0}}}, "values": {"mean_surface_energy_J_per_m2": 1.28, "work_function_eV": [4.54, 4.46], "mean_tensile_surface_stress_averaged_over_directions_N_per_m": 1.8, "outer_atoms_move_out_from_slab_middle_A": [{"Ge": -0.02, "Fe": -0.1}, {"Ge": 0.1, "Fe": -0.1}], "moment_within_spheres_of_topmost_atoms_μB": [{"Fe": 2.59, "Co": 0.92}, {"Fe": 2.64, "Co": 1.11}], "their_moment_within_spheres_in_the_crystal_μB": [{"Fe": 2.25, "Co": 0.96}, {"Fe": 2.25, "Co": 0.96}]}, "ground_state": {"method": "r²SCAN", "program": "dft", "energy_above_hull_meV_per_atom": 77, "magnetic_order": "antiferromagnetic"}, "notes_on_the_results": {"notes": ["Those differ slightly, which adds to the error of any difference between the runs, and can by itself fail a check.", "The slab was started in the crystal's magnetic order, and no other was tried, but the spins of some Co atoms near a face turned over.", "Another cut of this face gives 1.3 J/m², as the mean of its two sides."]}, "run_times": {"this_property": ["The learned potential PET-OMat, first guess at the structure, which DFT may not use (24 atoms): 8 s on 4 vCPUs (Intel Xeon).", "The learned potential PET-OMat, screening and relaxations of candidate slabs, 3 runs (at most 96 atoms): from 49 s (1 face) to 2.7 min (14 faces) on 16 vCPUs (Intel Xeon), summing to 4.6 min.", "r²SCAN relaxation in a fixed cell (48 atoms, 40 k-points, spin-polarised, cell with vacuum, 5 steps): 2.4 min on one H100 GPU.", "r²SCAN single point (48 atoms, 77 k-points, spin-polarised, cell with vacuum): 11 s on one H100 GPU.", "r²SCAN single point, 9 runs (spin-polarised): from 71 s (24 atoms, 693 k-points) to 5.8 min (72 atoms, 49 k-points, cell with vacuum) on 16 vCPUs, summing to 30 min.", "r²SCAN relaxation in a fixed cell, 6 runs (spin-polarised, cell with vacuum): from 2.7 min (48 atoms, 40 k-points, 5 steps) to 10 min (72 atoms, 25 k-points, 7 steps) on 16 vCPUs, summing to 40 min.", "Together these used 20 vCPU-hours and 2.5 min of an H100.", "These runs were for 7 cuts of its faces together."]}}